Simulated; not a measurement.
{"formula": "Pt3Au5", "space_group": "Cmmm", "property": "Mössbauer parameters", "of": {"nucleus": "197Au"}, "method": {"name": "r²SCAN", "program": "dft", "known_error": "Those of linear gold(I) were 11 to 38% too small, and those of square-planar gold(III) up to 1.9 mm/s off, most of all where the measured one is near zero."}, "notes": ["Spin–orbit coupling is left out, which can move the gradients at and beside Pt and Au. In our tests it moved some heavy elements' by next to nothing, and Bi's in Bi₂Se₃ by over half."], "caution": "Some of these results are doubtful; see the notes after them.", "structure": {"cell": {"a": 8.179, "b": 8.069, "c": 4.023}, "sites": [["Pt", "2a", 0, 0, 0], ["Pt", "4j", 0, 0.2449, 0.5], ["Au", "2b", 0.5, 0, 0], ["Au", "4e", 0.25, 0.25, 0], ["Au", "4h", 0.2498, 0, 0.5]], "relaxed_in": "r²SCAN", "starting_structure": "a guess, made by putting other elements into a known structure and scaling its cell"}, "values": {"sites": {"Au1": {"isomer_shift_mm_per_s": null, "quadrupole_splitting_mm_per_s": 0.24, "Vzz_1e21_V_per_m2": 2.28, "asymmetry": 0.11, "Vzz_axis": "along a"}, "Au2": {"isomer_shift_mm_per_s": null, "quadrupole_splitting_mm_per_s": 0.53, "Vzz_1e21_V_per_m2": 4.54, "asymmetry": 0.76, "Vzz_axis": "at 47° to its shortest bond (to Au)"}, "Au3": {"isomer_shift_mm_per_s": null, "quadrupole_splitting_mm_per_s": 0.45, "Vzz_1e21_V_per_m2": 3.92, "asymmetry": 0.75, "Vzz_axis": "along c"}}}, "ground_state": {"method": "r²SCAN", "program": "dft", "energy_above_hull_meV_per_atom": 53, "magnetic_order": "none"}, "notes_on_the_results": {"notes": ["The parameters are for atoms at rest. Velocities are for the γ ray of 77.3 keV. The splitting has the sign of eQVzz, for the ground level's tabulated quadrupole moment Q of +547 mb (Stone, IAEA, INDC(NDS)-0833, 2021). A site's number counts its element's sites in the structure's order.", "At Au1 the isomer shift comes out as −0.64 mm/s.", "At Au1, a coarser mesh of k-points changes the quadrupole splitting by 0.02 mm/s.", "At Au2 the isomer shift comes out as −0.72 mm/s.", "At Au2, a coarser mesh of k-points changes the quadrupole splitting by 0.04 mm/s.", "At Au3 the isomer shift comes out as −0.77 mm/s.", "By Löwdin's projections in the DFT code, Au1's d orbitals hold 9.73 electrons, and dxy + dx²−y² − (dxz + dyz)/2 − dz² is −0.03, with z along the axis of Vzz; Au2's d orbitals hold 9.71 electrons, and dxy + dx²−y² − (dxz + dyz)/2 − dz² is −0.01, with z along the axis of Vzz; Au3's d orbitals hold 9.72 electrons, and dxy + dx²−y² − (dxz + dyz)/2 − dz² is −0.01, with z along the axis of Vzz. These counts move charge from anions to cations, so they compare only between sites with like neighbours, and to about 0.03 electron. A positive imbalance makes Vzz more positive, but uneven p orbitals, which aren't counted, often outweigh it.", "The isomer shift is against a source in Pt, from the density at the nucleus by a straight line that is fitted to the measured shifts of 12 sites. It misses those by nearly a fifth of their range, so the shift isn't given as a value."]}, "run_times": {"this_property": ["r²SCAN single point with electric field gradients (8 atoms, 2,940 k-points): 85 s on 4 vCPUs (Intel Xeon).", "r²SCAN single point with electric field gradients on a coarser k-mesh as a check (8 atoms, 1,440 k-points): 46 s on 4 vCPUs (Intel Xeon).", "r²SCAN single point (8 atoms, 700 k-points): 39 s on 4 vCPUs (AMD EPYC).", "Together these used 11 vCPU-minutes."]}}